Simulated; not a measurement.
{"formula": "Nb6VIn", "space_group": "Pm-3", "property": "magnetic ground state among collinear orders", "method": {"name": "r²SCAN", "program": "dft", "known_error": "On metals of V to Ni other than oxides and halides in our tests, it told rightly whether a magnet has a net moment or is an antiferromagnet in 82 of 96, made strong magnets' net moments 14% too large on average, and gave moments to 13 of 22 that have no magnetic order. Its competing phases and elements may have used any of our builds. Put on one zero, their energies agreed within 0.13 meV per atom in nine of ten, but about one magnetic run in fifty ended in another state."}, "notes": ["The moments are spins alone, and a site's is that within a sphere whose radius is about 0.4 of its atom's shortest bond.", "Moments that are too large can reverse the polarisation's sign, as they do in iron.", "In our tests r²SCAN made most magnetic metals' net moments too large, a few by over half. A weak moment can be several times too large, and even a large one may not be real."], "caution": "Some of these results are doubtful; see the notes after them.", "values": {"magnetic_order": "ferromagnetic", "kind_of_order_is_decided_in_this_method": true, "net_moment_μB_per_formula_unit": 1.12, "magnetisation_T": 0.091, "site_moments_μB": {"Nb": -0.04, "V": 1.35}, "spin_polarisation_at_fermi_level_percent": -38, "list_of_orders": [{"order": "parallel spins", "energy_meV_per_magnetic_atom": 0}, {"order": "spins opposed in 1/6 of the V–V pairs at 5.24 Å", "energy_meV_per_magnetic_atom": 9.6}, {"order": "spins opposed in 1/3 of the V–V pairs at 5.24 Å", "energy_meV_per_magnetic_atom": 16.6}, {"order": "spins opposed in 2/3 of the V–V pairs at 5.24 Å (1.0 μB on V)", "energy_meV_per_magnetic_atom": 40}, {"order": "spins opposed in all of the V–V pairs at 5.24 Å (0.7 μB on V)", "energy_meV_per_magnetic_atom": 54}]}, "structure": {"cell": {"a": 5.24}, "sites": [["Nb", "6f", 0.2406, 0, 0.5], ["V", "1a", 0, 0, 0], ["In", "1b", 0.5, 0.5, 0.5]], "relaxed_in": "r²SCAN", "starting_structure": "a calculated one from the Alexandria database"}, "ground_state": {"method": "r²SCAN", "program": "dft", "energy_above_hull_meV_per_atom": 21}, "notes_on_the_results": {"notes": ["By their coarse meshes of k-points, the list's energies can be several meV off.", "The polarisation is averaged over about 0.1 eV, and is negative since it favours the minority spin.", "This is the lowest state found from six collinear starts. The list's distances and energies, per V, are from rougher runs with fewer k-points, on the structure relaxed from parallel spins. With the two compared states relaxed and with the full k-points, the best other state of short period (spins opposed in 1/3 of the pairs at 5.24 Å) lies 18.4 meV per V higher. An order that turns over less often, as with two layers up and two down, or unevenly, as with one spin in four, lies closer to parallel spins, at +10.1 meV per V with the full k-points, but isn't counted as the best other state. The list leaves out the state without moments, which lies at +56."]}}